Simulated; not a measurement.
{"formula": "Ba2MgUO6", "space_group": "Fm-3m", "property": "Bader charges", "method": {"name": "r²SCAN, with Bader's analysis of the density", "program": "our DFT code", "known_error": "In our tests on over 100 crystals, our DFT code's and VASP's mean charges of an element differed by 0.01 e in the median, and by about 0.3 e at most, in perchlorates, where our DFT code's match a calculation with all the electrons."}, "notes": ["A Bader charge is not an oxidation state: in a salt it's usually smaller, and in an alloy it also counts how the atoms share the space.", "Our own script averages the atoms' charges, and gives any maximum of the density on a bond between two like atoms of a non-metal or metalloid to those atoms.", "The values leave out spin–orbit coupling.", "The remaining notes are on the crystal's structure and ground state.", "Where empty 5f levels set the gap, that in r²SCAN can be far narrower than a hybrid functional's, and we haven't tested it against measurement.", "With spin–orbit coupling a gap in r²SCAN is usually too narrow, so it needn't be nearer the real one than the gap without."], "values": {"mean_charges_e": {"Ba": 1.59, "Mg": 1.76, "U": 2.89, "O": -1.31}, "mean_basin_volumes_Å3": {"Ba": 22.6, "Mg": 4.7, "U": 13.5, "O": 14.0}}, "structure": {"cell": {"a": 8.391}, "sites": [["Ba", "8c", 0.25, 0.25, 0.25], ["Mg", "4a", 0, 0, 0], ["U", "4b", 0.5, 0.5, 0.5], ["O", "24e", 0.2518, 0, 0]], "relaxed_in": "r²SCAN", "starting_structure": "a calculated one from the Materials Project"}, "ground_state": {"method": "r²SCAN", "program": "our DFT code", "energy_above_hull_meV_per_atom": 0, "magnetic_order": "none"}, "run_times": {"this_property": ["Our DFT code, r²SCAN single point with Bader charges (10 atoms, 7×7×7 k-mesh): 9 s on 4 vCPUs (AMD EPYC)."]}}